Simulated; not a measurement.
{"formula": "Na2AgNiF6", "space_group": "P2_1/c", "property": "refractive index and optical absorption", "method": {"name": "r²SCAN+U by independent particles, moved to HSE06's gap, without excitons, local fields, phonons or spin–orbit coupling", "program": "dft", "known_error": "We have no test on magnets, and in our tests on 54 other crystals with direct gaps over 1.2 eV, it missed the refractive index measured below the gap by 3% on average."}, "notes": ["HSE06 can hold up moments and open a false gap in a compound that is really a metal, as many with one d electron or a mixed valence are.", "The onsets share the error of HSE06's gap. In our tests on 44 magnetic insulators of 3d metals, HSE06 missed the measured gap, mostly an edge of absorption, by 0.7 eV on average, and was usually too wide.", "Coordinates of k are in the reciprocal axes of the conventional cell.", "The remaining notes are on the crystal's structure and ground state.", "r²SCAN+U can choose the wrong magnetic order, or give one to a crystal that really has none."], "caution": "Some of these results are doubtful; see the notes after them.", "values": {"refractive_index_at_long_wavelengths": 1.76, "electronic_permittivity": 3.08, "refractive_index_at_589_nm": 2.37, "refractive_index_at_589_nm_by_polarisation": {"nearly perpendicular to the ab plane": 1.75, "at 5° from a": 2.61, "along b": 2.67}, "birefringence_at_long_wavelengths": 0.304, "birefringence_at_589_nm": 0.921, "abbe_number": null, "onset_of_direct_absorption_at_1_per_μm_eV": 2.04, "onset_above_band_gap_eV": 0.24, "onset_of_direct_absorption_at_10_per_μm_eV": 2.18, "direct_absorption_at_589_nm_per_μm": 4.3, "efficiency_of_an_ideal_solar_cell_0.5_μm_thick_by_direct_absorption_percent": 18.6}, "structure": {"cell": {"a": 5.342, "b": 5.634, "c": 9.889, "beta": 122.68}, "sites": [["Na", "4e", 0.2222, 0.061, 0.7442], ["Ag", "2a", 0, 0, 0], ["Ni", "2d", 0.5, 0, 0.5], ["F", "4e", 0.1435, 0.1942, 0.4413], ["F", "4e", 0.2305, 0.7125, 0.4187], ["F", "4e", 0.4138, 0.0665, 0.2846]], "relaxed_in": "r²SCAN+U (U = 2.4 eV on Ni)", "starting_structure": "a calculated one from the Alexandria database"}, "ground_state": {"method": "r²SCAN+U", "program": "dft", "energy_above_hull_meV_per_atom": 15, "magnetic_order": "ferrimagnetic", "kind_of_order_is_decided_in_this_method": false}, "notes_on_the_results": {"notes": ["Every transition is moved up by 1.38 eV, which makes the least direct gap 2.04 eV, as in HSE06. The band gap in HSE06 is 1.80 eV, and without phonons nothing is absorbed between the two.", "The transition across r²SCAN+U's least direct gap, at a point near k = (0, 0.42, 0), is weak: its Kane energy 2|p|²/m is 0.16 eV, as a mean over polarisations. That is summed over the 2 transitions within about 0.03 eV of the lowest. The first transition at that point whose mean Kane energy is 1 eV or more lies 1.20 eV higher.", "Some polarisation reaches 1 per μm at 2.04 eV, and at 2.21 eV all of them do, a spread of 0.17 eV. The first polarisation lies along a and the last perpendicular to the ab plane, 89° apart.", "Up to 9 eV, the mean ε₂, smoothed by 0.1 eV, has 6 peaks, of which the lowest in energy and the most prominent are 3.2 at 2.4 eV, 3.0 at 3.3 eV, 1.0 at 4.6 eV and 0.82 at 6.7 eV.", "Light of 589 nm lies above the direct gap, so the index there is the real part of a complex one, which we haven't tested and which can change fast with the wavelength. The mean index doesn't rise from 656 nm to 486, where it is 2.04 and 1.40, so it has no Abbe number.", "Sunlight (AM1.5G) offers 19.7 mA/cm² above the band gap of 1.80 eV, of which a film 500 nm thick on a mirror, with no reflection at its front, absorbs 13.6 by direct transitions. With only the radiative loss of a perfect absorber with that gap, a film's efficiency would be 18.6%. That is as uncertain as the absorption near the edge.", "The shift exceeds the gap that it corrects, so the strength of the absorption near the edge is uncertain. Where that absorption is strong, the index is uncertain too, even at long wavelengths. In a magnet one shift for all transitions is crude, and those within an ion's own shell, which colour many such crystals, are missing.", "The remaining notes are on the crystal's structure and ground state.", "The magnetic order is undecided, since the lowest states are too close to rank with confidence.", "The gap depends on the order: in r²SCAN+U and on the same k-points, another state, with opposed spins and no net moment, has a gap that is 0.22 eV wider.", "The crystal has moments on Ag, which has no U, and in our tests on such compounds the gap in r²SCAN+U was typically a third of HSE06's."]}, "run_times": {"this_property": ["HSE06 single point with band energies (20 atoms, 36 k-points, bands at 8 k-points, spin-polarised): 86 s on 16 vCPUs (Intel Xeon).", "r²SCAN+U single point with independent-particle optics (20 atoms, 168 k-points, 164 bands, k·p interpolation between the k-points, spin-polarised): 2.2 min on 16 vCPUs (Intel Xeon).", "r²SCAN+U single point with independent-particle optics (20 atoms, 168 k-points, 1 k-point for the optics, 36 empty bands, spin-polarised): 1.7 min on 16 vCPUs (Intel Xeon).", "Together these used 85 vCPU-minutes."]}}